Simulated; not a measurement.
{"formula": "YAuGa2", "space_group": "Cmcm", "property": "Bader charges", "method": {"name": "r²SCAN, with Bader's analysis of the density", "program": "our DFT code", "known_error": "In our tests on over 100 crystals, our DFT code's and VASP's mean charges of an element differed by 0.01 e in the median, and by about 0.3 e at most, in perchlorates, where our DFT code's match a calculation with all the electrons."}, "notes": ["A Bader charge is not an oxidation state: in a salt it's usually smaller, and in an alloy it also counts how the atoms share the space.", "Our own script averages the atoms' charges, and gives any maximum of the density on a bond between two like atoms of a non-metal or metalloid to those atoms.", "Electrons between the atoms, as in an electride, count as an atom's unless the density has a maximum there.", "The values leave out spin–orbit coupling."], "structure": {"cell": {"a": 4.478, "b": 10.285, "c": 6.623}, "sites": [["Y", "4c", 0, 0.0904, 0.25], ["Au", "4c", 0, 0.7966, 0.25], ["Ga", "8f", 0, 0.3805, 0.0521]], "relaxed_in": "r²SCAN", "starting_structure": "a calculated one from the Alexandria database"}, "values": {"mean_charges_e": {"Y": 1.67, "Au": -1.37, "Ga": -0.15}, "mean_basin_volumes_Å3": {"Y": 15.6, "Au": 25.0, "Ga": 17.8}}, "ground_state": {"method": "r²SCAN", "program": "our DFT code", "energy_above_hull_meV_per_atom": 4, "magnetic_order": "none"}, "run_times": {"this_property": ["Our DFT code, r²SCAN single point with Bader charges (8 atoms, 600 k-points): 37 s on 4 vCPUs (AMD EPYC)."]}}